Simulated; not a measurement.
{"formula": "Fe2Ni7", "space_group": "P-62m", "property": "electric field gradients and quadrupole couplings", "method": {"name": "r²SCAN", "program": "our DFT code", "known_error": "In our tests on 74 crystals, none a known magnet or with a U, 83 quadrupole couplings lay typically 10% from the measured ones, but small ones can be far off, and in four salts with nearly degenerate d orbitals Fe's Mössbauer splittings were mostly 1.6 to 3 times too large."}, "notes": ["The gradients are for atoms at rest. Vzz is the tensor's principal value of largest size. A coupling is the size of eQVzz/h, for the isotope's tabulated quadrupole moment Q (Stone, IAEA, INDC(NDS)-0833, 2021). A site's number counts its element's sites in the structure's order.", "The gradients are those of the magnetic state, whose order, uneven filling of the orbitals or slight distortion can give a site a gradient or an asymmetry that the structure's symmetry forbids. Where it makes a site's atoms differ, the largest is given. An NQR line leaves out the hyperfine field of that order, which would split it.", "The remaining notes are on the crystal's structure and ground state.", "r²SCAN puts the magnetic metals Cr, Fe and Co too low in energy beside many of their compounds, so one that has been made can seem unstable, most of all where that element is among its competing phases.", "r²SCAN can give a metal moments that are too large, or that the real one lacks, and can choose the wrong order."], "caution": "Some of these results are doubtful; see the notes after them.", "structure": {"cell": {"a": 6.796, "c": 2.443}, "sites": [["Fe", "2c", "1/3", "2/3", 0], ["Ni", "1b", 0, 0, 0.5], ["Ni", "3f", 0.3059, 0, 0], ["Ni", "3g", 0.6418, 0, 0.5]], "relaxed_in": "r²SCAN", "starting_structure": "a calculated one from the Alexandria database"}, "values": {"sites": {"Fe": {"Vzz_1e21_V_per_m2": -0.33, "asymmetry": 0.0}, "Ni1": {"Vzz_1e21_V_per_m2": 2.27, "asymmetry": 0.0, "Vzz_axis": "along c (towards a neighbouring Ni)", "isotope": "61Ni", "quadrupole_coupling_size_MHz": 8.88, "highest_NQR_line_MHz": 4.44}, "Ni2": {"Vzz_1e21_V_per_m2": 1.97, "asymmetry": 0.89, "Vzz_axis": "at right angles to c", "isotope": "61Ni", "quadrupole_coupling_size_MHz": 7.72, "highest_NQR_line_MHz": 4.34}, "Ni3": {"Vzz_1e21_V_per_m2": 1.27, "asymmetry": 0.89, "Vzz_axis": "at right angles to c (towards a neighbouring Ni)", "isotope": "61Ni", "quadrupole_coupling_size_MHz": 4.97, "highest_NQR_line_MHz": 2.8}}}, "ground_state": {"method": "r²SCAN", "program": "our DFT code", "energy_above_hull_meV_per_atom": 110, "magnetic_order": "ferromagnetic"}, "notes_on_the_results": {"notes": ["By Löwdin's projections, Ni1's d orbitals hold 8.81 electrons, and dxy + dx²−y² − (dxz + dyz)/2 − dz² is +0.03, with z along the axis of Vzz; Ni2's d orbitals hold 8.83 electrons, and dxy + dx²−y² − (dxz + dyz)/2 − dz² is +0.07, with z along the axis of Vzz; Ni3's d orbitals hold 8.84 electrons, and dxy + dx²−y² − (dxz + dyz)/2 − dz² is +0.04, with z along the axis of Vzz. These counts move charge from anions to cations, so they compare only between sites with like neighbours, and to about 0.03 electron. A positive imbalance makes Vzz more positive, but uneven p orbitals, which aren't counted, often outweigh it.", "The gradient at Ni1, Ni2 and Ni3 is less sure than the known error says. In our repeats of gradients over 0.3 × 10²¹ V/m² that passed our other checks, our DFT code's and VASP's sizes differed by over a quarter at 17 of 48 sites of Ni and 12 of 44 of Ir, against 4% of all others.", "At Fe, a coarser mesh of k-points may change the gradient by up to a quarter, or by 0.04 × 10²¹ V/m² where it is small.", "Where the asymmetry is near 1, Vzz's sign and axis say little.", "The remaining notes are on the crystal's structure and ground state.", "Another structure of this formula, one from Alexandria in space group P-31m, lies 31 meV per atom below the crystal."]}, "run_times": {"this_property": ["Our DFT code, r²SCAN single point with electric field gradients, 2 runs (9 atoms, spin-polarised): 69 s (2,600 k-points) and 2.4 min (4,752 k-points) on 16 vCPUs (AMD EPYC).", "Our DFT code, r²SCAN single point (9 atoms, 1,280 k-points, spin-polarised): 4.7 min on 4 vCPUs (Intel Xeon).", "Together these used 75 vCPU-minutes."]}}